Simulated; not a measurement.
{"formula": "CaPd2AsP", "space_group": "I4mm", "property": "electric field gradients and quadrupole couplings", "method": {"name": "r²SCAN", "program": "dft", "known_error": "In our tests on 74 crystals, 83 quadrupole couplings of various elements lay typically 10% from the measured ones, and within 25% four times in five, though small ones can be far off."}, "notes": ["The gradients are for atoms at rest. Vzz is the tensor's principal value of largest size. A coupling is the size of eQVzz/h, for the isotope's tabulated quadrupole moment Q (Stone, IAEA, INDC(NDS)-0833, 2021)."], "caution": "Some of these results are doubtful; see the notes after them.", "structure": {"cell": {"a": 4.212, "c": 10.023}, "sites": [["Ca", "2a", 0, 0, 0], ["Pd", "4b", 0, 0.5, 0.2412], ["As", "2a", 0, 0, 0.3891], ["P", "2a", 0, 0, 0.6209]], "relaxed_in": "r²SCAN", "starting_structure": "a calculated one from the Open Quantum Materials Database"}, "values": {"sites": {"Ca": {"Vzz_1e21_V_per_m2": -0.49, "asymmetry": 0.0, "isotope": "43Ca", "quadrupole_coupling_size_MHz": 0.481, "highest_NQR_line_MHz": 0.103}, "Pd": {"Vzz_1e21_V_per_m2": null}, "As": {"Vzz_1e21_V_per_m2": 12.7, "asymmetry": 0.0, "Vzz_axis": "along c (towards a neighbouring P)", "isotope": "75As", "quadrupole_coupling_size_MHz": 95.5, "highest_NQR_line_MHz": 47.7}, "P": {"Vzz_1e21_V_per_m2": 4.48, "asymmetry": 0.0}}}, "ground_state": {"method": "r²SCAN", "program": "dft", "energy_above_hull_meV_per_atom": 18, "magnetic_order": "none"}, "notes_on_the_results": {"notes": ["In 10²¹ V/m², Vzz comes out as +1.79 (asymmetry 0.54) at Pd. That isn't given as a value, since it's what is left of large parts that cancel, on which our codes have disagreed.", "By Löwdin's projections, As's p orbital along the axis of Vzz holds 1.03 electrons, and the two across it 1.34 each on average. These counts move charge from anions to cations, so they compare only between sites with like neighbours, and to about 0.03 electron. In our tests such counts followed large changes of a gradient, but not always those of about 10%.", "At Ca and P, a coarser mesh of k-points may change the gradient by up to a quarter, or by 0.04 × 10²¹ V/m² where it is small."]}, "run_times": {"this_property": ["r²SCAN single point with electric field gradients, 2 runs (5 atoms): 21 s (2,025 k-points) and 32 s (4,608 k-points) on 4 vCPUs (AMD EPYC).", "r²SCAN single point (5 atoms, 972 k-points): 20 s on 4 vCPUs (AMD EPYC).", "Together these used 4.9 vCPU-minutes."]}}